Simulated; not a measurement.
{"formula": "Ba3Ta2S7", "space_group": "Cmmm", "property": "Bader charges", "method": {"name": "r²SCAN+rVV10, with Bader's analysis of the density", "program": "our DFT code", "known_error": "In our tests on over 100 crystals, our DFT code's and VASP's mean charges of an element differed by 0.01 e in the median, and by about 0.3 e at most, in perchlorates, where our DFT code's match a calculation with all the electrons."}, "notes": ["Sites are numbered by element in the order of the structure's list, and are given only where an element's atoms differ by 0.05 e or more.", "A Bader charge is not an oxidation state: in a salt it's usually smaller, and in an alloy it also counts how the atoms share the space.", "Our own script averages the atoms' charges, and gives any maximum of the density on a bond between two like atoms of a non-metal or metalloid to those atoms.", "Electrons between the atoms, as in an electride, count as an atom's unless the density has a maximum there.", "The values leave out spin–orbit coupling."], "caution": "The crystal's structure or ground state is in some doubt; see the notes after the results.", "values": {"mean_charges_e": {"Ba": 1.5, "Ta": 2.03, "S": -1.22}, "charges_of_unlike_sites_e": {"S1": -1.21, "S2": -1.2, "S3": -1.23, "S4": -1.25}, "mean_basin_volumes_Å3": {"Ba": 26.5, "Ta": 12.1, "S": 26.3}}, "structure": {"cell": {"a": 4.877, "b": 24.931, "c": 4.737}, "sites": [["Ba", "2a", 0, 0, 0], ["Ba", "4i", 0, 0.1835, 0], ["Ta", "4j", 0, 0.4015, 0.5], ["S", "2c", 0.5, 0, 0.5], ["S", "4i", 0, 0.4012, 0], ["S", "4j", 0, 0.0956, 0.5], ["S", "4j", 0, 0.3016, 0.5]], "relaxed_in": "r²SCAN+rVV10", "starting_structure": "a calculated one from the Alexandria database"}, "ground_state": {"method": "r²SCAN+rVV10", "program": "our DFT code", "energy_above_hull_meV_per_atom": 93, "magnetic_order": "none"}, "notes_on_the_results": {"notes": ["The remaining notes are on the crystal's structure and ground state.", "Another structure of this formula, one from Alexandria in space group I4/mmm, lies 62 meV per atom below the crystal."]}, "run_times": {"this_property": ["Our DFT code, r²SCAN+rVV10 single point with Bader charges (12 atoms, 280 k-points): 18 s on 16 vCPUs (Intel Xeon)."]}}